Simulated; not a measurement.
{"formula": "NiIn10S10", "space_group": "Pbam", "property": "Bader charges", "method": {"name": "r²SCAN, with Bader's analysis of the density", "program": "our DFT code", "known_error": "In our tests on over 100 crystals, our DFT code's and VASP's mean charges of an element differed by 0.01 e in the median, and by about 0.3 e at most, in perchlorates, where our DFT code's match a calculation with all the electrons."}, "notes": ["Sites are numbered by element in the order of the structure's list, and are given only where an element's atoms differ by 0.05 e or more.", "A Bader charge is not an oxidation state: in a salt it's usually smaller, and in an alloy it also counts how the atoms share the space.", "Our own script averages the atoms' charges, and gives any maximum of the density on a bond between two like atoms of a non-metal or metalloid to those atoms."], "caution": "The crystal's structure or ground state is in some doubt; see the notes after the results.", "structure": {"cell": {"a": 11.32, "b": 11.999, "c": 7.346}, "sites": [["Ni", "2a", 0, 0, 0], ["In", "4f", 0, 0.5, 0.2676], ["In", "4g", 0.1596, 0.1491, 0], ["In", "4h", 0.1494, 0.2219, 0.5], ["In", "8i", 0.1197, 0.9103, 0.2433], ["S", "4g", 0.1138, 0.6072, 0], ["S", "4h", 0.0715, 0.7737, 0.5], ["S", "4h", 0.2194, 0.0322, 0.5], ["S", "8i", 0.1702, 0.3241, 0.2166]], "relaxed_in": "r²SCAN", "starting_structure": "a calculated one from the Open Quantum Materials Database"}, "values": {"mean_charges_e": {"Ni": -0.62, "In": 1.03, "S": -0.97}, "charges_of_unlike_sites_e": {"In1": 1.04, "In2": 0.92, "In3": 1.34, "In4": 0.93, "S1": -0.96, "S2": -1.0, "S3": -1.01, "S4": -0.94}, "mean_basin_volumes_Å3": {"Ni": 16.8, "In": 20.6, "S": 27.6}}, "ground_state": {"method": "r²SCAN", "program": "our DFT code", "energy_above_hull_meV_per_atom": 55, "magnetic_order": "none"}, "notes_on_the_results": {"notes": ["The remaining notes are on the crystal's structure and ground state.", "In r²SCAN, a gap as narrow as this crystal's is often half the real one, or less."]}, "run_times": {"this_property": ["Our DFT code, r²SCAN single point with Bader charges (42 atoms, 54 k-points): 94 s on 16 vCPUs (Intel Xeon)."]}}